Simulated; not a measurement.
{"formula": "Mg2Pd5Zn", "space_group": "Pbam", "property": "orbital make-up of the electronic states", "method": {"name": "r²SCAN, with Löwdin's projections of the states", "program": "our DFT code", "known_error": "In our tests on 61 crystals, our DFT code and VASP agreed within 0.05 eV on a centre and 1 point on a share nine times in ten, but another choice of orbitals often changes a share by 10 to 60% of itself, and typically moves a centre by 0.1 eV, or by 0.3 for an early metal's d and 0.7 for a metal's p."}, "notes": ["Our DFT code projects the states on free atoms' orbitals, made orthogonal by Löwdin's method, and our own script averages over energy, so counts and shares are approximate.", "A shell's centre is the mean energy of the middle 80% of its filled states, over all its element's atoms, and its marks are the means around their 10% and 90% points. Its count includes its share of the bonds, so a formally empty shell has one too.", "In our tests against measurement (in arXiv:1505.05245 and arXiv:2007.11150), r²SCAN put the d states of Zn and Cd 1.6 to 3.2 eV too high.", "Energies are from the Fermi level, and states are counted down to −12 eV, or −17 for Zn 3d. A shell may have gaps between its marks, so its centre is a mean and needn't be a level. Weight in a distant band can pull a mark far out, and the centre too.", "Densities of states are of both spins, and are converged to about 5%, except beside narrow peaks and in dips. Those at the Fermi level are averaged over about 0.1 eV, so beside a steep edge they take in its tail."], "caution": "Some of these results are doubtful; see the notes after them.", "structure": {"cell": {"a": 5.417, "b": 10.578, "c": 4.164}, "sites": [["Mg", "4g", 0.1687, 0.1379, 0], ["Pd", "2b", 0, 0, 0.5], ["Pd", "4g", 0.1786, 0.3914, 0], ["Pd", "4h", 0.0944, 0.7404, 0.5], ["Zn", "2d", 0, 0.5, 0.5]], "relaxed_in": "r²SCAN", "starting_structure": "a calculated one from the Alexandria database"}, "values": {"filled_shells": {"Pd 4d": {"electrons_per_atom": 9.6, "centre_eV": -2.64, "lower_mark_eV": -4.3, "upper_mark_eV": -1.0}, "Zn 3d": {"electrons_per_atom": 10.0, "centre_eV": -6.96, "lower_mark_eV": -7.0, "upper_mark_eV": -6.3}}, "states_at_the_fermi_level_per_eV_per_atom": 0.26, "mean_states_per_eV_per_atom_in_ranges_from_the_fermi_level": {"−1.5 to 0 eV": 0.85, "−0.3 to 0 eV": 0.34, "0 to 0.3 eV": 0.26, "0 to 1.5 eV": 0.23}, "shares_at_the_fermi_level_percent": {"Pd 4d": 39, "the rest": 60}, "states_at_the_fermi_level_per_eV_per_atom_of_its_element": {"Pd 4d": 0.16, "Zn 3d": 0.005}}, "ground_state": {"method": "r²SCAN", "program": "our DFT code", "energy_above_hull_meV_per_atom": 0, "magnetic_order": "none"}, "notes_on_the_results": {"notes": ["Within 1.5 eV of the Fermi level the density of states, per eV and atom and averaged over about 0.1 eV, is highest (1.47) at the lower end of that range. Within 1.5 eV of the Fermi level it is lowest (0.18) at +0.85 eV.", "The rest of the states lies in shells that aren't named, such as most elements' outer s, or in no orbital, as between the atoms. At the Fermi level it is so large that the named shells are a poor description. Most metals' empty p shells aren't projected on, so their neighbours' counts and shares take in part of that weight."]}, "run_times": {"this_property": ["Our DFT code, r²SCAN single point with density of states (16 atoms, 252 k-points, 1,344-point k-mesh for the density of states): 72 s on 16 vCPUs (Intel Xeon)."]}}